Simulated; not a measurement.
{"formula": "NaYO2", "space_group": "C2/c", "property": "effective masses", "method": {"name": "r²SCAN without spin–orbit coupling or phonons, as the bare bands' conductivity masses, averaged over each edge's carriers at 300 K", "program": "The DFT code and BoltzTraP2 26.3.1", "known_error": "We have no test on bands as narrow as its holes', whose masses depend strongly on the functional, and whose real carriers often hop as small polarons, while in our tests the electrons' masses of 12 semiconductors were 8% off HSE06's."}, "notes": ["A carrier's mass is the harmonic mean over directions.", "The distance to the next band is the least at one k-point, among the states within 0.1 eV of the edge.", "Coordinates of k are in the reciprocal axes of the conventional cell.", "The remaining notes are on the crystal's structure and ground state.", "The gap in r²SCAN is typically 20 to 30% too narrow, by our tests."], "caution": "Some of these results are doubtful; see the notes after them.", "structure": {"cell": {"a": 6.62, "b": 13.194, "c": 5.931, "beta": 122.95}, "sites": [["Na", "4e", 0, 0.0557, 0.25], ["Na", "4e", 0, 0.8196, 0.25], ["Y", "4e", 0, 0.3068, 0.25], ["Y", "4e", 0, 0.5673, 0.25], ["O", "8f", 0.2072, 0.4366, 0.2082], ["O", "8f", 0.2294, 0.3119, 0.7096]], "relaxed_in": "r²SCAN", "starting_structure": "a measured one from the Crystallography Open Database"}, "values": {"electron_mass_mₑ": 0.84, "electron_masses_by_direction_mₑ": {"at 7° from the normal to the ab plane": 0.74, "along b": 0.89, "at 7° from a": 0.92}, "electron_density_of_states_mass_mₑ": 1.7, "effective_density_of_conduction_states_at_300_K_per_cm3": 5.6e+19, "conduction_bottom_at": "zone-boundary point k = (0, 1, 0.5)", "distance_to_the_next_conduction_band_eV": 0.0, "hole_mass_mₑ": 4.3, "hole_masses_by_direction_mₑ": {"along b": 3.5, "at 13° from c": 4.2, "at 13° from the normal to the bc plane": 6.0}, "hole_density_of_states_mass_mₑ": 7.0, "effective_density_of_valence_states_at_300_K_per_cm3": 4.6e+20, "valence_top_at": "Γ", "distance_to_the_next_valence_band_eV": 0.0}, "ground_state": {"method": "r²SCAN", "program": "dft", "energy_above_hull_meV_per_atom": 0, "magnetic_order": "none"}, "notes_on_the_results": {"notes": ["Two bands meet at the conduction bottom.", "Two bands meet at the valence top.", "HSE06 puts the conduction bottom at Γ, so the electrons' masses may differ from these."]}, "run_times": {"this_property": ["r²SCAN single point with band energies, 5 runs (16 atoms, 45 k-points): from 8 s (bands at 75 k-points) to 18 s (bands at 320 k-points) on 16 vCPUs (AMD EPYC), summing to 71 s.", "r²SCAN single point with band energies (16 atoms, 45 k-points, bands at 18 k-points): 10 s on 4 vCPUs (AMD EPYC).", "BoltzTraP2, band interpolation and Boltzmann transport (16 atoms, 9 bands, 595 irreducible k-points): 28 s on 4 vCPUs (Intel Xeon).", "Together these used 21 vCPU-minutes."]}}